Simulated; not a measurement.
{"formula": "TiNi4Ir", "space_group": "F-43m", "property": "relaxed structure and formation energy", "method": {"name": "r²SCAN", "program": "dft", "known_error": "On magnetic metals in our tests, it missed measured formation enthalpies by 0.08 eV per atom and volumes by 2% on average. Its competing phases and elements may have used any of our builds. Put on one zero, their energies agreed within 0.13 meV per atom in nine of ten, but about one magnetic run in fifty ended in another state."}, "notes": ["A learned potential took the relaxation's first steps, and DFT finished it. No distortion of lower symmetry was looked for, except any that an order of spins or orbitals brings, so the crystal may be unstable against one.", "The values with spin–orbit coupling rest on a further run, with no atom moved and the spins started along c. All the others leave it out.", "The hull is built from a list of measured and predicted phases of these elements, in the same method. Most of those were relaxed by a learned potential and then loosely by DFT, which in a few left the potential's cell as it was.", "In our tests the cohesive energies of 22 transition metals missed by 0.4 eV per atom on average, and a compound carries its elements' errors in proportion.", "The states at the Fermi level are averaged over about 0.1 eV.", "The formation energy is relative to ω-Ti (lower in r²SCAN than its usual form), ferromagnetic fcc Ni and fcc Ir.", "Our list of phases has no other structure of this formula, so none was compared."], "caution": "Some of these results are doubtful; see the notes after them.", "values": {"formation_energy_eV_per_atom": -0.31, "energy_above_hull_meV_per_atom": 82, "cohesive_energy_eV_per_atom": 5.38, "band_gap_eV": 0.0, "states_at_fermi_level_per_eV_per_atom": 0.72, "unenhanced_sommerfeld_coefficient_mJ_per_K2_per_mol_of_atoms": 1.69, "density_g_per_cm3": 11.13, "volume_Å3_per_atom": 11.8, "magnetic_order": "ferrimagnetic", "kind_of_order_is_decided_in_this_method": true, "net_moment_μB_per_formula_unit": 1.61, "formation_energy_with_spin_orbit_eV_per_atom": -0.314, "band_gap_with_spin_orbit_eV": 0.0, "states_at_fermi_level_with_spin_orbit_per_eV_per_atom": 0.6, "dimensions_of_bonding": 3, "is_polar": false, "nearest_neighbours_Å": {"Ni–Ni": 2.31, "Ni–Ir": 2.72, "Ti–Ni": 2.72}, "neighbours": {"Ti": "12 Ni at 2.72 Å and 4 Ir at 2.84 Å", "Ni": "6 Ni (3 at 2.31 and 3 at 2.34 Å), 3 Ir at 2.72 Å and 3 Ti at 2.72 Å [icosahedron]", "Ir": "12 Ni at 2.72 Å and 4 Ti at 2.84 Å"}, "lowest_mixture_of_other_formulas": [{"formula": "TiNi2Ir", "space_group": "P4/mmm", "share_of_atoms": 0.667, "formation_energy_eV_per_atom": -0.587, "structure_is_from": "Alexandria"}, {"formula": "Ni", "share_of_atoms": 0.333}], "energy_above_that_mixture_meV_per_atom": 82}, "structure": {"cell": {"a": 6.568}, "sites": [["Ti", "4a", 0, 0, 0], ["Ni", "16e", 0.6242, 0.6242, 0.6242], ["Ir", "4c", 0.25, 0.25, 0.25]], "relaxed_in": "r²SCAN", "before_relaxation": {"source": "a calculated one from the Alexandria database", "space_group": "F-43m", "cell": {"a": 6.628}, "sites": [["Ti", "4a", 0, 0, 0], ["Ni", "16e", 0.6244, 0.6244, 0.6244], ["Ir", "4c", 0.25, 0.25, 0.25]]}}, "notes_on_the_results": {"notes": ["DFT often gives a metal weak moments that the real one lacks, so this one's may not be real."]}, "run_times": {"relaxation_and_ground_state": ["The learned potential PET-OMat, first guess at the structure, which DFT may not use (6 atoms): 14 s on 4 vCPUs (AMD EPYC).", "r²SCAN single point, 16 runs: from 9 s (6 atoms, 432 k-points, light settings) to 63 s (12 atoms, 216 k-points, spin-polarised, light settings) on 4 vCPUs (Intel Xeon), summing to 6.0 min.", "r²SCAN relaxation (6 atoms, 8×8×8 k-mesh, spin-polarised, 5 steps): 21 s on 4 vCPUs (Intel Xeon).", "r²SCAN single point (6 atoms, 432 k-points, spin-polarised, light settings): 91 s on 4 vCPUs (Intel Xeon).", "r²SCAN single point with band energies (6 atoms, 11×11×11 k-mesh, bands at 108 k-points, spin-polarised): 45 s on 4 vCPUs (Intel Xeon).", "r²SCAN single point with density of states (6 atoms, 7×7×7 k-mesh, 14×14×14 k-mesh for the density of states, spin-polarised): 31 s on 4 vCPUs (Intel Xeon).", "r²SCAN+SOC single point with density of states (6 atoms, 7×7×7 k-mesh, 14×14×14 k-mesh for the density of states): 43 s on 16 vCPUs (Intel Xeon).", "Together these used 49 vCPU-minutes."]}}